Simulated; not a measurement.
{"formula": "HgCd2Se2S", "space_group": "Cmc2_1", "property": "point defect", "of": {"defect": "In on Cd's site"}, "method": {"name": "DD-RSH-CAM supercell at one k-point, with the atoms held where r²SCAN+rVV10 left them after a search in PBEsol, and corrected for its size", "program": "VASP 6.6.1, with our DFT code for the band gap and the permittivities, and pydefect 0.10.1 for the correction", "known_error": "Seventeen donors' levels were 0.19 eV from measured ones on average, but the six deeper than 0.1 eV were 0.4 off and the worst 1.7."}, "notes": ["Charges from +1 to −1 were calculated, in a supercell of 48 atoms whose images lie 10.2 Å apart. There, at one mean-value k-point, away from Γ, VASP relaxed eleven defect structures with PBEsol, and then, with r²SCAN+rVV10, the best at each charge that the defect held. A relaxation stops, often at its first step in the second functional, once it is predicted to gain under 4 meV more in the first or 8 meV in the second, and that gain is counted. One that runs out of steps may have up to 50 meV left. The size correction (after Kumagai and Oba) uses a static permittivity of 11.9 to 12.7 by axis.", "Only the nearest neighbours are listed, so longer bonds may be left out.", "A shallow level's depth isn't the hybrid's own, since the model takes its mass and permittivity from the study in r²SCAN.", "The remaining notes are on the crystal's structure and ground state.", "Without spin–orbit coupling, a narrow gap in r²SCAN+rVV10 of a compound of Sb, Te, Hg or Tl can be too wide as well as too narrow."], "caution": "Some of these results are doubtful; see the notes after them.", "structure": {"cell": {"a": 12.792, "b": 7.381, "c": 6.971}, "sites": [["Hg", "4a", 0, 0.1589, 0], ["Cd", "8b", 0.162, 0.328, 0.4823], ["Se", "8b", 0.166, 0.3331, 0.8616], ["S", "4a", 0, 0.1644, 0.3664]], "relaxed_in": "r²SCAN+rVV10", "starting_structure": "a calculated one from the Alexandria database"}, "values": {"host_band_gap_eV": 1.59, "stable_charges": [1, 0], "transition_levels": [{"charges": "+1/0", "above_valence_band_eV": 1.59, "below_conduction_band_eV": 0.0, "kind": "shallow donor"}]}, "ground_state": {"method": "r²SCAN+rVV10", "program": "our DFT code", "energy_above_hull_meV_per_atom": 29, "magnetic_order": "none"}, "notes_on_the_results": {"notes": ["VASP then ran DD-RSH-CAM on two of the defect's structures and on the perfect cell, with the atoms held. Those are the states that were stable in r²SCAN or might become so, and the hybrid hasn't tested any other charge. The valence-band top is the perfect cell's highest level, moved by r²SCAN's step from its k-point to the true top, and the gap of 1.6 eV is DD-RSH-CAM's by our DFT code. These values leave out spin–orbit coupling, which narrows the ground state's gap by 0.07 eV. DD-RSH-CAM's share of exact exchange falls from 100% at short range to 14% at long range, which is the inverse of the crystal's electronic permittivity, and is half way between at 0.4 Å.", "As the Fermi level rises through the gap, the defect's charge goes from +1 to 0. (+1/0) is shallow: no deeper state of its electron was found, and a hydrogen-like model with a calculated band mass of 0.094 free-electron masses binds it by under 0.01 eV. No negative state was found to be stable in the gap.", "Counting from the valence-band top, the study from r²SCAN+rVV10's energies, in HSE06's gap of 1.2 eV, has (+1/0) shallow, under 0.01 eV from the conduction-band bottom by a hydrogen-like model.", "At a charge of +1, it has 1 S at 2.48 Å and 3 Se at 2.59 Å, where Cd had 1 S at 2.53 Å and 3 Se at 2.64 Å.", "In DD-RSH-CAM some of the charge is in a band at a charge of 0, so that state is left out.", "At a charge of −1 the extra electrons spread widely from each of the search's usual starting structures that settled in PBEsol, whose conduction band lies too low. So four distorted starting structures were relaxed again at a k-point where that band lies 0.87 eV higher. The lowest structure that kept those electrons localised was relaxed in r²SCAN+rVV10 at the usual k-point, and kept them there too.", "These further numbers aren't settled. A state at a charge of 0 isn't counted, since some of the charge is in a band. If it is counted, then by DD-RSH-CAM's own states, at +1 and 0, (+1/0) lies 0.73 eV inside the conduction band. The energy of so spread an electron depends on the cell. At its one k-point, the perfect crystal's lowest empty level lies 1.16 eV above the conduction-band bottom, and the electron gains up to 0.23 eV by exchange with itself."]}, "run_times": {"this_property": ["Our DFT code, r²SCAN DFPT permittivity and Born charges with their ground state (12 atoms, 120 k-points, further k-points of its own for the field's response): 2.1 min on 16 vCPUs (AMD EPYC).", "Our DFT code, RPA@r²SCAN dielectric matrix at one q-point with its ground state (12 atoms, 4 k-points, 1,373 empty bands, 150 eV screening cutoff): 73 s on 16 vCPUs (AMD EPYC).", "Our DFT code, DD-RSH-CAM single point (12 atoms, 60 k-points): 3.5 min on 16 vCPUs (AMD EPYC).", "Our DFT code, r²SCAN single point, 2 runs (12 atoms): 11 s (36 k-points) and 65 s (120 k-points) on 4 vCPUs.", "Our DFT code, r²SCAN single point with band energies (12 atoms, 72 k-points, bands at 84 k-points): 24 s on 16 vCPUs (AMD EPYC).", "Our DFT code, r²SCAN single point with band energies, 2 runs (12 atoms, bands at 4 k-points): 29 s (64 k-points) and 42 s (72 k-points) on 4 vCPUs.", "Our DFT code, HSE06 single point (12 atoms, 60 k-points): 2.4 min on 16 vCPUs (AMD EPYC).", "Our DFT code, r²SCAN DFPT Γ-point phonons, permittivity and Born charges with their ground state (12 atoms, 120 k-points, further k-points of its own for the field's response): 3.2 min on 16 vCPUs (AMD EPYC).", "pydefect, finite-size charge corrections, 12 runs: 2 s each on 4 vCPUs, summing to 24 s.", "Its runs, timed or not, include those on the perfect crystal, and the semilocal search for the defect's structures."]}}